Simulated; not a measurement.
{"property": "binding energies and charge levels of a defect pair", "host": "zinc-blende ZnSe", "formula": "ZnSe", "space_group": "F-43m", "defect": "N on a site of Se next to an interstitial H", "symbol": "N_Se–H_i", "method": "The defects' values and the gaps are calculated by DFT, and not measured. The main ones are the hybrid HSE06's, with r²SCAN's beside them where those were obtained. The program is the DFT code (and for some runs version 0.2.0), a plane-wave PAW code, at 420 eV, with one mean-value k-point in each supercell. In every functional the cell is held at r²SCAN's lattice, and the host's sites and the distances between them are r²SCAN's. At each charge r²SCAN relaxed many starts in the small cell (sites, bonds made or broken, spins and random moves), and the best of those in the main cell. HSE06 then relaxed the best few at the charges that might be stable, with further starts where a carrier might settle on one atom. Charged cells have Kumagai and Oba's correction (Phys. Rev. B 89, 195205), by our own code, with the static permittivity. Band edges are the perfect crystal's in the same functional, a hybrid's from a coarse mesh plus r²SCAN's change to a fine one, and they aren't shifted to the measured gap. As a check of the size, r²SCAN's lowest structures were relaxed again in the large cell. There is no spin–orbit coupling, dispersion term or vibrational energy. Each run's spin is collinear and fixed. Open shells with no net spin were tried only on dangling bonds in a covalent crystal, or where some moments had turned over by themselves. Holes on separate anions were mostly tried only with parallel spins, so their net spin is undecided.", "known_error": "Against 60 measured levels of pairs, most of them in Si and none a deep one in an oxide, this method's HSE06 missed by 0.09 eV on average and by at most 0.42, so close levels or spins may be in the wrong order, and 14 of the 60 came out metastable or at or beyond a band's edge. Against 18 measured binding energies HSE06 missed by 0.21 eV on average and by at most 0.74, nearly always binding too strongly. Other functionals' values weren't checked against measurements. Levels in wide-gap oxides and nitrides are probably less sure, since they move with the share of exact exchange. The large cell moved about 95% of r²SCAN's levels and bindings by 0.09 eV or less, though it tends to move a layered host's further. Searching 61 defects again, with three times the random moves, found a lower state in HSE06 for 5 of them, by 0.2 to 0.5 eV, and at 7 of 183 stable charges.", "definitions": "The two parts are nearest neighbours of their kinds of site, and an interstitial lies beside its partner or on an atom beside it. A binding energy is the separate parts' energy less the pair's, so it's positive where they attract. At a fixed charge the parts share it in the cheapest way that their counted states allow, which may leave a hole (h⁺) or an electron (e⁻) to the crystal. At a given Fermi level each has its own stable charge, and electrons come and go at that level. A neutral defect is the lowest of its neutral state and its charged ones with their carriers given to the crystal, at the band's edge or self-trapped. Each charge has the lowest sites, shape and spin that were found for it, so a level may join states on unlike sites. Levels are thermodynamic. Stable charges, structures and unlabelled values are HSE06's. A level at or just beyond an edge is of a localised state, and may lie inside the real gap, above all where HSE06's is too narrow. Another functional's values are for the same charges, from its own valence band, and may lie outside its own gap. They're left out where no such state was obtained in it, or its lowest isn't counted. A state isn't counted if a carrier has over 30% of its weight spread on the far half of the atoms, so shallow, hydrogen-like levels are missing, and such a donor or acceptor shows as charged across the gap. Nor is one in which the host breaks down at an extreme charge, by joining its anions with more holes than the parts bring or by further atoms leaving their sites, though most that have a milder charge's shape do count, as do most pairs with v_O at +2. Such states weren't searched in full. A state's energy is its cell's less the perfect cell's, with its electrons exchanged at the valence band's top and no reservoir for its atoms. Its nearest atoms are in Å from its middle. An atom's moment is the spin in its share of the cell, which can be a neighbour's dangling bond's. A small v is a vacancy.", "notes_with_values_in_HSE06_unless_they_name_another_method": [], "band_gap_eV": {"HSE06": 2.42, "r2SCAN": 1.87}, "binding_energies": {"at_fixed_charge": [{"reaction": "N_Se(-1) + H_i(+1) → N_Se–H_i(0)", "binding_eV": {"HSE06": 2.19, "r2SCAN": 2.08, "r2SCAN_in_the_large_cell": 2.07}}], "by_fermi_level_in_HSE06": [{"fermi_level": "the valence band's top", "reaction": "N_Se(-1) + H_i(+1) → N_Se–H_i(0)", "binding_eV": {"HSE06": 2.19}}, {"fermi_level": "mid-gap", "reaction": "N_Se(-1) + H_i(+1) → N_Se–H_i(0)", "binding_eV": {"HSE06": 2.19}}, {"fermi_level": "the conduction band's bottom", "reaction": "N_Se(-1) + H_i(-1) → N_Se–H_i(0) + 2 e⁻", "binding_eV": {"HSE06": 0.79}}], "between_neutral_defects_in_HSE06": {"binding_eV": {"HSE06": 4.42}, "with_their_carriers_in_the_crystal": ["N_Se(-1)"]}}, "stable_charges_in_HSE06": [0], "charge_transition_levels": [], "parts_alone": {"N_Se": {"stable_charges_in_HSE06": [-1], "charge_transition_levels": []}, "H_i": {"stable_charges_in_HSE06": [1, -1], "charge_transition_levels": [{"transition": "(+1/-1)", "above_valence_band_eV": {"HSE06": 1.71, "r2SCAN": 1.3, "r2SCAN_in_the_large_cell": 1.31}, "below_conduction_band_in_HSE06_eV": 0.7}], "levels_of_metastable_charges_between": [{"transition": "(+1/0)", "above_valence_band_eV": {"HSE06": 2.23, "r2SCAN": 1.77, "r2SCAN_in_the_large_cell": 1.77}, "below_conduction_band_in_HSE06_eV": 0.19}, {"transition": "(0/-1)", "above_valence_band_eV": {"HSE06": 1.2, "r2SCAN": 0.84, "r2SCAN_in_the_large_cell": 0.84}, "below_conduction_band_in_HSE06_eV": 1.22}]}}, "states": [{"method": "HSE06", "charge": 2, "stable_for_fermi_levels_eV": null, "net_spin_μB": 0, "structure": "One N lies between the sites, with 1 H at 1.02 Å, 1 Se at 1.95 Å and 2 Zn at 1.99 to 2.11 Å. One H lies between the sites, with 1 N at 1.02 Å, 2 Se at 2.37 to 2.83 Å and 3 Zn at 2.55 to 2.66 Å. A 4-fold site of Se is empty, 1.51 Å from the N and 1.46 Å from the H. Those two atoms are 1.02 Å apart. Of the host's other atoms, these have drawn apart: Se–Zn from 2.45 to 3.61 Å.", "energy_eV": {"HSE06": 5073.306}, "of_which_Kumagai_Oba_correction_eV": 0.387}, {"method": "HSE06", "charge": 1, "stable_for_fermi_levels_eV": null, "net_spin_μB": 1, "structure": "One N lies 0.54 Å from a 4-fold site of Se, with 1 H at 1.02 Å and 2 Zn at 1.99 Å. One H lies between the sites, with 1 N at 1.02 Å and 4 Zn at 2.60 to 2.83 Å. Those two atoms are 1.02 Å apart. Its largest moments, in μB, are 0.81 on N.", "energy_eV": {"HSE06": 5073.149}, "of_which_Kumagai_Oba_correction_eV": 0.083}, {"method": "HSE06", "charge": 0, "stable_for_fermi_levels_eV": [0.0, 2.42], "net_spin_μB": 0, "structure": "One H lies between the sites, with 1 N at 1.02 Å and 4 Zn at 2.44 to 2.46 Å. One N lies 0.34 Å from a 4-fold site of Se, with 1 H at 1.02 Å and 3 Zn at 1.98 Å. Those two atoms are 1.02 Å apart.", "energy_eV": {"HSE06": 5072.476}, "of_which_Kumagai_Oba_correction_eV": 0, "nearest_atoms": ["H -0.29 -0.29 -0.29", "N 0.29 0.29 0.29", "Zn -1.00 1.36 1.36", "Zn 1.36 1.36 -1.00", "Zn 1.36 -1.00 1.36", "Zn -1.71 -1.71 -1.71"], "next_state_found": {"method": "HSE06", "higher_by_eV": {"HSE06": 0.4}, "net_spin_μB": 0, "structure": "One N lies 0.72 Å from a 4-fold site of Se, with 1 H at 1.03 Å and 3 Zn at 1.99 Å. One H lies between the sites, with 1 N at 1.03 Å and 3 Zn at 2.23 Å. Those two atoms are 1.03 Å apart."}}], "search": {"charges_tried": [-2, -1, 0, 1, 2, 3, 4], "r2SCAN_relaxations_in_the_small_cell": 355, "r2SCAN_relaxations_in_the_main_cell": 37, "HSE06_relaxations": 10}, "host_crystal": {"lattice": "relaxed in r²SCAN", "primitive_cell_Å": ["2.8330 -2.8330 0.0000", "-2.8330 0.0000 -2.8330", "2.8330 2.8330 0.0000"], "atoms_Å": ["Zn 0.0000 0.0000 0.0000", "Se 1.4165 -1.4165 -1.4165"], "static_permittivity_in_r2SCAN_xx_yy_zz": [9.5, 9.5, 9.5], "supercells": {"small": {"atoms": 64, "nearest_image_Å": 11.3}, "main": {"atoms": 216, "nearest_image_Å": 17.0, "matrix": [[-3, 0, 3], [-3, 0, -3], [-3, -6, -3]], "k_point": [0.23, -0.23, -0.25]}, "large": {"atoms": 440, "nearest_image_Å": 23.7}}}, "run_times": ["search of many r²SCAN relaxations, four at a time, in the small cell, 11 runs (64 to 65 atoms): 983 to 2,876 s each on 16 vCPUs (AMD EPYC, Intel Xeon).", "r²SCAN relaxation, in the main cell: 73 s on 32 vCPUs (AMD EPYC).", "r²SCAN relaxation, in the main cell, 37 runs: 7 to 30 s each on one H100.", "HSE06 band edges, in the primitive cell (2 atoms): 11 s on 32 vCPUs (AMD EPYC).", "r²SCAN band edges, in the primitive cell, 2 runs (2 atoms): 5 to 31 s each on 32 vCPUs (AMD EPYC).", "HSE06 relaxation, in the main cell, 11 runs: 16 to 4,797 s each on one H100.", "r²SCAN relaxation, in the large cell, 2 runs: 13 to 19 s each on one H100."]}